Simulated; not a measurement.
{"formula": "TaRh2", "space_group": "Pnma", "property": "pair of antisites", "of": {"defect": "Rh and Ta on each other's sites", "charge": 0}, "method": {"name": "r²SCAN supercell, relaxed in a fixed cell", "program": "dft", "known_error": "It wasn't checked against measurement; in seven tests a larger cell changed it by up to 0.34 eV, and may change it by more where the two atoms aren't neighbours or leave their sites."}, "notes": ["Two nearby atoms of unlike elements, from among Rh and Ta, were exchanged in a supercell of 48 atoms that repeats every 9.7 Å, and all atoms were relaxed in the fixed cell.", "An element's sites are numbered in the order in which the structure lists them.", "The values leave out spin–orbit coupling."], "caution": "The crystal's structure or ground state is in some doubt; see the notes after the results.", "values": {"energy_to_exchange_two_nearby_atoms_eV": 2.35}, "structure": {"cell": {"a": 5.38, "b": 4.19, "c": 8.043}, "sites": [["Ta", "4c", 0.1756, 0.25, 0.1078], ["Rh", "4c", 0.0604, 0.25, 0.7822], ["Rh", "4c", 0.1588, 0.25, 0.4344]], "relaxed_in": "r²SCAN", "starting_structure": "a calculated one from the Materials Project"}, "ground_state": {"method": "r²SCAN", "program": "dft", "energy_above_hull_meV_per_atom": 12, "magnetic_order": "none"}, "notes_on_the_results": {"notes": ["The cheapest pair is Rh1–Ta (2.60 Å), whose exchange takes 2.35 eV.", "The mean distance to the atoms that were nearest to each site goes from 2.77 to 2.83 Å with Ta on Rh1's site (4 Ta and 6 Rh, which end at 2.49 to 3.11 Å) and from 2.71 to 2.76 Å with Rh on Ta's site (1 Ta and 9 Rh, which end at 2.49 to 3.16 Å). The only distance that shortens by 0.4 Å or more, to under 3.6 Å, is Rh–Ta, from 3.31 to 2.84 Å.", "A learned potential (PET-OMat) gave DFT its first guesses, and found no other low minimum by pushing the atoms around this pair, leaving aside any in which it goes back. Also relaxed: Rh1–Ta (2.89 Å), 0.05 eV higher; Rh1–Ta (2.69 Å), 0.44 eV higher; Rh2–Ta (2.62 Å), 0.51 eV higher; Rh2–Ta (2.67 Å), 0.75 eV higher; Rh2–Ta (2.80 Å), 0.98 eV higher. Part of that comparison is only on the relaxation's coarser k-points.", "The remaining notes are on the crystal's structure and ground state.", "The crystal lies 12 meV per atom above another structure of this formula, one from our own calculations in space group I4_1/amd."]}, "run_times": {"this_property": ["The learned potential PET-OMat, relaxations of a supercell with an antisite pair (48 atoms, 6 defect positions): 34 s on 16 vCPUs (AMD EPYC).", "r²SCAN relaxation in a fixed cell, 7 runs (48 atoms, 3×3×3 k-mesh): from 66 s (5 steps) to 1.7 min (7 steps) on 16 vCPUs (AMD EPYC), summing to 9.7 min.", "r²SCAN single point, 15 runs: from 16 s (12 atoms, 864 k-points) to 4.8 min (48 atoms, 6×6×6 k-mesh) on 16 vCPUs (AMD EPYC), summing to 30 min.", "r²SCAN single point (12 atoms, 108 k-points): 12 s on 4 vCPUs (AMD EPYC).", "Together these used 11 vCPU-hours.", "Its runs, timed or not, include those on the perfect crystal."]}}